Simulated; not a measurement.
{"fragment": "CH3CHOH", "formula": "C2H5O", "covered_by": "PhMe*, 2 in the cell, or 1.1 a nm²", "abbreviations": {"PhMe": "toluene, C7H8"}, "face": "Mo(110)", "about": "Part of a network of reactions for the thermal atomic layer deposition of Mo on itself. The slab was cut from the crystal at rev-vdW-DF2's lattice (a = 3.149 Å), and is 6.7 Å thick, with its lowest 50% of atoms held. In rev-vdW-DF2's tests of this slab with Cl, CO and an adatom, a finer k-mesh than the energies' moved an energy of adsorption by up to 0.03 eV (1.5%), a wider cell (where the site was the same) by 0.02 eV (0.8%), and more held layers by 0.02 eV (0.9%), where the percentages are of those energies' mean size. ", "method": "Plane-wave PAW DFT in our DFT code. rev-vdW-DF2 made the structures and vibrations, from starts that learned potentials proposed, and r²SCAN+rVV10, optB88-vdW and RPBE are single points on those structures. optB88-vdW is close kin to rev-vdW-DF2, so their agreement shows little. RPBE has no dispersion, so it binds large fragments too weakly, to the slab and to each other. A star marks what is adsorbed. Energies are electronic, with no zero-point energy unless they say so. PET-MAD ran with D3 dispersion. The slab is Mo100, with its lowest 50 atoms held, in a cell of 1.75 nm² by 25 Å, with a dipole correction. Its k-mesh is 2×2 shifted for structures and 3×3 for energies, which are extrapolated from a Gaussian smearing of 0.2 eV. Each energy had a search for lower electronic states. rev-vdW-DF2's also tested for a magnet, and the other methods have spin only where it found one. In a bond or a structure the slab's atoms are marked (s) and the layer's (l), and z is from the slab's highest atom under the layer alone. Atoms count as bonded within 1.22 times the sum of their covalent radii plus 0.1 Å, and hollows of different stacking aren't told apart. Wavenumbers are with the slab held still, so by the reduced mass the stretch of a bond to one of its atoms is too low, by up to about half where that atom is much the lighter. The layer is held still too, so the stretch of a heavy atom's bond to one of its light atoms can be several times too low. The layer's copies are spectators, and whatever the equation names is added to them. Every structure has that same count, which stay whole on the slab but are arranged anew, and its energy is taken against the layer alone, as its own search arranged it, which needn't be the lowest way. What is added can squeeze the spectators into the rest of a small cell, which can cost more than on a wide face at this coverage. Only a metal atom that is added, bare or in a complex, may bond to spectators, and not if one of its ligands is their like. Any other bond to one counts as another species, and so as another step. Whether such a layer would form, or last at a process's temperature, isn't tested here.", "the_layer_alone_in_rev-vdW-DF2": {"copies_by_their_bonds": {"C to 1 Mo (×3); C to 2 Mo (×2); C to 3 Mo": 2}}, "known_errors": ["Against 9 binding energies of H, O and small molecules on Ru, Rh and Ir, derived from measurements, the mean absolute error was 0.33 eV (29% of the mean size) in rev-vdW-DF2, 0.49 (43%) in r²SCAN+rVV10, 0.33 (29%) in optB88-vdW and 0.29 (25%) in RPBE. In rev-vdW-DF2, all of them were too strong. RPBE's error is mostly that of NH₃ and two alkanes, which it binds too weakly or not at all. In rev-vdW-DF2, 7 differences between them of over 0.2 eV (0.61 on average) were 25% off, and 100% had the right sign. So rev-vdW-DF2 missed our pass mark (0.2 eV and 25%, with differences under 50% off and 85% right in sign). Trends between faces are barely tested. No measured case had a halogen, a precursor or a large ligand, or was on Mo or a compound.", "That check is of clean faces. Among spectators only two values were checked, water's binding among O on Ru and CO's barrier to burning among O on Rh (with 0.44 of a layer, against the measured 0.5), and the mean absolute error was 0.18 eV (20% of the mean size) in rev-vdW-DF2, 0.33 (37%) in r²SCAN+rVV10, 0.18 (21%) in optB88-vdW and 0.27 (30%) in RPBE. These are too few for a pass.", "A lower arrangement may exist. A fragment that is no step's reactant has seldom had such a start.", "Of 161 random states and tops on covered faces, a search twice as long from another seed found one lower by over 0.1 eV for 29 (18%), by 1.12 eV at most, and only a higher one for 25. It found one for 1 of the 2 that had none.", "In 14 random cases with no spin in the narrower cells, VASP's r²SCAN+rVV10 gave the saddles' heights over their two ends within 0.008 eV of this program's on average (1.0% of their mean size), and 0.04 eV at worst."], "search": "The learned potential PET-MAD relaxed 73 starts, and then 32 changes to the lowest. Some were set aside, as it bonded to a spectator (3 starts); it broke up (2 starts); a spectator broke up (2 starts). Another learned potential relaxed the lowest again. DFT relaxed 4 of the proposed structures.", "reaction": "2 CH4(g) + H2O(g) → CH3CHOH* + 2.5 H2(g)", "its_energy_eV": {"covered": {"rev-vdW-DF2": 1.05, "r²SCAN+rVV10": 1.12, "optB88-vdW": 1.03, "RPBE": 2.21, "range": "1.18 eV, 87% of their mean size (0.09 eV without RPBE)", "signs": "agree"}, "clean": {"rev-vdW-DF2": 0.98, "r²SCAN+rVV10": 1.03, "optB88-vdW": 0.97, "RPBE": 2.14}}, "rise_from_the_clean_face_eV": {"rev-vdW-DF2": 0.07, "r²SCAN+rVV10": 0.09, "optB88-vdW": 0.06, "RPBE": 0.07, "range": "0.03 eV, of values near zero (0.03 eV without RPBE)", "signs": "agree"}, "in_rev-vdW-DF2": {"bonded": "C to 2 Mo; H to 1 Mo; O to 1 Mo", "bonded_on_the_clean_face": "C to 2 Mo; H to 1 Mo; O to 1 Mo", "bonds_to_the_slab_Å": {"C5–Mo(s)": [2.26, 2.48], "H6–Mo(s)": [2.09], "O7–Mo(s)": [2.28]}, "own_bonds_Å": {"C1–H2": 1.1, "C1–H3": 1.11, "C1–H4": 1.1, "C1–C5": 1.53, "C5–H6": 1.14, "C5–O7": 1.51, "O7–H8": 0.98}, "bader_charge_e": -0.54, "bader_charges_e": {"C1": 0.01, "H2": -0.01, "H3": 0.0, "H4": 0.02, "C5": -0.02, "H6": -0.05, "O7": -1.04, "H8": 0.54}, "work_function_eV": {"the_layer_alone": 3.99, "with_it": 3.78}, "wavenumbers_cm-1": "93 119 142 189 238 284 366 461 515 691 938 967 1007 1108 1197 1323 1338 1413 1427 2475 2897 2963 3005 3467", "to_the_nearest_spectators_Å": ["O7–H(l) 2.52", "H8–H(l) 2.85"], "structure_Å": "C1 0.00 0.00 3.02; H2 -0.37 1.04 3.02; H3 0.54 -0.19 3.96; H4 -0.88 -0.66 2.97; C5 0.91 -0.26 1.82; H6 1.23 -1.36 1.93; O7 2.24 0.42 2.08; H8 2.01 1.34 2.31; Mo(s) 1.01 -1.85 -0.08; Mo(s) 0.04 0.64 -0.06; Mo(s) 2.82 0.66 -0.11; H(l) 4.70 0.60 2.57; H(l) 1.87 4.14 2.86"}, "notes": ["Some of the clean face's values are from a cell of another width."], "run_times": ["a search for a fragment's layers with the learned potential PET-MAD (175 atoms): 1,630 s on 16 vCPUs (AMD EPYC).", "anneals by molecular dynamics, and relaxations with a learned potential, and not DFT (130 atoms): 56 s on one shared H100.", "relaxations with a learned potential, and not DFT, 2 runs (130 to 138 atoms): 1 to 2 s each on one shared H100.", "rev-vdW-DF2 relaxation of a slab in our DFT code, 8 runs (130 to 138 atoms): 257 to 1,859 s each on 16 vCPUs (AMD EPYC, Intel Xeon).", "rev-vdW-DF2 single point on a slab in our DFT code, with a search for lower electronic states, 4 runs (130 to 138 atoms): 67 to 885 s each on 16 vCPUs (AMD EPYC, Intel Xeon).", "a search for a fragment's poses with the learned potential PET-MAD (108 atoms): 820 s on 16 vCPUs (Intel Xeon).", "a search for a fragment's poses among spectators with the learned potential PET-MAD (138 atoms): 415 s on 16 vCPUs (Intel Xeon).", "r²SCAN+rVV10 single point on a slab in our DFT code, with a search for lower electronic states, 2 runs (130 to 138 atoms): 320 to 367 s each on 16 vCPUs (AMD EPYC).", "optB88-vdW single point on a slab in our DFT code, with a search for lower electronic states, 2 runs (130 to 138 atoms): 108 to 127 s each on 16 vCPUs (AMD EPYC).", "RPBE single point on a slab in our DFT code, with a search for lower electronic states, 2 runs (130 to 138 atoms): 107 to 120 s each on 16 vCPUs (AMD EPYC, Intel Xeon).", "rev-vdW-DF2 force constants of an adsorbate by finite differences in our DFT code, 2 runs (138 atoms): 1,367 to 2,886 s each on 16 vCPUs (Intel Xeon)."]}